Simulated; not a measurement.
{"formula": "CsAgMnBr4", "space_group": "P2_1/m", "property": "magnetic ground state among collinear orders", "method": {"name": "r²SCAN+U+rVV10 (U = 1.7 eV on Mn)", "program": "dft", "known_error": "On oxides and halides with a U in our tests, it told rightly whether a magnet has a net moment or is an antiferromagnet in 158 of 184, missed measured ordered moments by 0.3 μB on average, and gave an order to 10 of 11 that really have none. Its competing phases and elements may have used any of our builds. Put on one zero, their energies agreed within 0.13 meV per atom in nine of ten, but about one magnetic run in fifty ended in another state."}, "notes": ["The moments are spins alone, and a site's is that within a sphere whose radius is about 0.4 of its atom's shortest bond.", "In our tests on five chlorides and bromides, the gap in r²SCAN with a U was up to 1.5 eV too narrow."], "caution": "Some of these results are doubtful; see the notes after them.", "structure": {"cell": {"a": 6.401, "b": 7.516, "c": 10.102, "beta": 112.03}, "sites": [["Cs", "2e", 0.1718, 0.25, 0.4193], ["Ag", "2e", 0.3605, 0.25, 0.9837], ["Mn", "2e", 0.677, 0.25, 0.8146], ["Br", "2e", 0.7823, 0.25, 0.6009], ["Br", "2e", 0.993, 0.25, 0.049], ["Br", "4f", 0.4005, -0.0032, 0.7873]], "relaxed_in": "r²SCAN+U+rVV10 (U = 1.7 eV on Mn)", "starting_structure": "a calculated one from the Alexandria database"}, "values": {"magnetic_order": "antiferromagnetic", "kind_of_order_is_decided_in_this_method": true, "net_moment_μB_per_formula_unit": 0.0, "site_moments_μB": {"Mn": [4.38, -4.38]}, "list_of_orders": [{"order": "spins opposed in all of the Mn–Mn pairs at 5.80 Å, none at 6.30 Å and all at 6.40 Å", "energy_meV_per_magnetic_atom": -1.2}, {"order": "the ground state's order (spins opposed in all of the Mn–Mn pairs at 5.80 Å, all at 6.30 Å and none at 6.40 Å)", "energy_meV_per_magnetic_atom": -1.2}, {"order": "spins opposed in half of the Mn–Mn pairs at 5.80 Å, half at 6.30 Å and all at 6.40 Å", "energy_meV_per_magnetic_atom": -1.1}, {"order": "spins opposed in half of the Mn–Mn pairs at 5.80 Å, half at 6.30 Å and none at 6.40 Å", "energy_meV_per_magnetic_atom": -0.9}, {"order": "parallel spins", "energy_meV_per_magnetic_atom": 0}]}, "ground_state": {"method": "r²SCAN+U+rVV10", "program": "dft", "energy_above_hull_meV_per_atom": 66}, "notes_on_the_results": {"notes": ["By their coarse meshes of k-points, the list's energies can be several meV off.", "Spins are opposed in all of the Mn–Mn pairs at 5.80 Å and in all at 6.30 Å. The spins form alternating (010) layers, 3.8 Å apart.", "This is the lowest state found from 15 collinear starts. The list's distances and energies, per Mn, are from rougher runs with fewer k-points, on the structure relaxed from parallel spins. With the full k-points, and relaxed only where that promised a gain, this state lies 1.2 meV per Mn below parallel spins. Relaxing this order promised next to no gain, so its structure is the one to which the parallel start relaxed. The list leaves out further states, from −0.8 up."]}}